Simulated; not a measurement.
{"formula": "Mg2BiS", "space_group": "R-3m", "property": "electric field gradients and quadrupole couplings", "method": {"name": "r²SCAN", "program": "dft", "known_error": "In our tests on 74 crystals, 83 quadrupole couplings of various elements lay typically 10% from the measured ones, and within 25% four times in five, though small ones can be far off."}, "notes": ["The gradients are for atoms at rest. Vzz is the tensor's principal value of largest size. A coupling is the size of eQVzz/h, for the isotope's tabulated quadrupole moment Q (Stone, IAEA, INDC(NDS)-0833, 2021, and for Bi arXiv:2503.19488). The gradients are calculated with harder PAW data than usual, which can change the gradients at elements other than Bi by about a tenth.", "Spin–orbit coupling is left out, which can move the gradients at and beside Bi. In our tests it moved some heavy elements' by next to nothing, and Bi's in Bi₂Se₃ by over half."], "caution": "Some of these results are doubtful; see the notes after them.", "values": {"sites": {"Mg": {"Vzz_1e21_V_per_m2": -0.62, "asymmetry": 0.0, "isotope": "25Mg", "quadrupole_coupling_size_MHz": 2.99, "highest_NQR_line_MHz": 0.897}, "Bi": {"Vzz_1e21_V_per_m2": -49.4, "asymmetry": 0.0, "Vzz_axis": "along c", "isotope": "209Bi", "quadrupole_coupling_size_MHz": 504, "highest_NQR_line_MHz": 84.0}, "S": {"Vzz_1e21_V_per_m2": -1.06, "asymmetry": 0.0, "isotope": "33S", "quadrupole_coupling_size_MHz": 1.79, "highest_NQR_line_MHz": 0.893}}}, "structure": {"cell": {"a": 3.793, "c": 21.359}, "sites": [["Mg", "6c", 0, 0, 0.2355], ["Bi", "3a", 0, 0, 0], ["S", "3b", 0, 0, 0.5]], "relaxed_in": "r²SCAN", "starting_structure": "a calculated one from the Alexandria database"}, "ground_state": {"method": "r²SCAN", "program": "dft", "energy_above_hull_meV_per_atom": 108, "magnetic_order": "none"}, "notes_on_the_results": {"notes": ["By Löwdin's projections, Bi's p orbital along the axis of Vzz holds 1.67 electrons, and the two across it 1.32 each on average. These counts move charge from anions to cations, so they compare only between sites with like neighbours, and to about 0.03 electron. In our tests such counts followed large changes of a gradient, but not always those of about 10%.", "At Mg and S, a coarser mesh of k-points may change the gradient by up to a quarter, or by 0.04 × 10²¹ V/m² where it is small."]}, "run_times": {"this_property": ["r²SCAN single point with electric field gradients, 2 runs (4 atoms, 800 eV cutoff): 20 s (5,324 k-points) and 30 s (13,500 k-points) on 16 vCPUs (AMD EPYC).", "r²SCAN single point (4 atoms, 2,916 k-points): 19 s on 4 vCPUs (AMD EPYC).", "Together these used 15 vCPU-minutes."]}}